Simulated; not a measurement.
{"formula": "Ni(H3PO4)2(H2PO4)2", "space_group": "P-1", "property": "electric field gradients and quadrupole couplings", "method": {"name": "r²SCAN+U+rVV10 (U = 2.4 eV on Ni)", "program": "our DFT code", "known_error": "In our tests on 74 crystals, none a known magnet or with a U, 83 quadrupole couplings lay typically 10% from the measured ones, but small ones can be far off, and in four salts with nearly degenerate d orbitals Fe's Mössbauer splittings were mostly 1.6 to 3 times too large."}, "notes": ["The gradients are for atoms at rest. Vzz is the tensor's principal value of largest size. A coupling is the size of eQVzz/h, for the isotope's tabulated quadrupole moment Q (Stone, IAEA, INDC(NDS)-0833, 2021). A site's number counts its element's sites in the structure's order.", "The gradient at Ni is less sure than the known error says. In our repeats of gradients over 0.3 × 10²¹ V/m² that passed our other checks, our DFT code's and VASP's sizes differed by over a quarter at 17 of 48 sites of Ni and 12 of 44 of Ir, against 4% of all others.", "The gradients are those of the magnetic state, whose order, uneven filling of the orbitals or slight distortion can give a site a gradient or an asymmetry that the structure's symmetry forbids. Where it makes a site's atoms differ, the largest is given. An NQR line leaves out the hyperfine field of that order, which would split it.", "Our tests had no ²H. Where water or a CH₃, NH₃ or NH₄ group turns, a measured coupling is an average, and can be far smaller.", "The remaining notes are on the crystal's structure and ground state.", "In our tests on oxides of divalent Mn or Ni, the gap in r²SCAN with a U was mostly too narrow, by up to 1.8 eV.", "r²SCAN+U+rVV10 can choose the wrong magnetic order, or give one to a crystal that really has none."], "caution": "Some of these results are doubtful; see the notes after them.", "values": {"sites": {"Ni": {"Vzz_1e21_V_per_m2": -2.89, "asymmetry": 0.38, "isotope": "61Ni", "quadrupole_coupling_size_MHz": 11.3, "highest_NQR_line_MHz": 5.8}, "H1": {"Vzz_1e21_V_per_m2": 1.73, "asymmetry": 0.21, "isotope": "2H", "quadrupole_coupling_size_MHz": 0.12, "highest_NQR_line_MHz": 0.096}, "H2": {"Vzz_1e21_V_per_m2": 3.42, "asymmetry": 0.1, "isotope": "2H", "quadrupole_coupling_size_MHz": 0.236, "highest_NQR_line_MHz": 0.183}, "H3": {"Vzz_1e21_V_per_m2": 2.55, "asymmetry": 0.14, "isotope": "2H", "quadrupole_coupling_size_MHz": 0.176, "highest_NQR_line_MHz": 0.138}, "H4": {"Vzz_1e21_V_per_m2": 2.25, "asymmetry": 0.18, "isotope": "2H", "quadrupole_coupling_size_MHz": 0.155, "highest_NQR_line_MHz": 0.124}, "H5": {"Vzz_1e21_V_per_m2": 3.42, "asymmetry": 0.11, "isotope": "2H", "quadrupole_coupling_size_MHz": 0.236, "highest_NQR_line_MHz": 0.184}, "P1": {"Vzz_1e21_V_per_m2": -1.87, "asymmetry": 0.58}, "P2": {"Vzz_1e21_V_per_m2": -2.9, "asymmetry": 0.35}, "O1": {"Vzz_1e21_V_per_m2": 11.3, "asymmetry": 0.87, "Vzz_axis": "at 38° to the line to its nearest atom, an H", "isotope": "17O", "quadrupole_coupling_size_MHz": 6.98, "highest_NQR_line_MHz": 1.89}, "O2": {"Vzz_1e21_V_per_m2": 12.3, "asymmetry": 0.86, "Vzz_axis": "at 33° to the line to its nearest atom, an H", "isotope": "17O", "quadrupole_coupling_size_MHz": 7.59, "highest_NQR_line_MHz": 2.05}, "O3": {"Vzz_1e21_V_per_m2": 8.93, "asymmetry": 0.63, "Vzz_axis": "towards a neighbouring P", "isotope": "17O", "quadrupole_coupling_size_MHz": 5.53, "highest_NQR_line_MHz": 1.55}, "O4": {"Vzz_1e21_V_per_m2": 8.79, "asymmetry": 0.61, "Vzz_axis": "towards a neighbouring P", "isotope": "17O", "quadrupole_coupling_size_MHz": 5.44, "highest_NQR_line_MHz": 1.54}, "O5": {"Vzz_1e21_V_per_m2": 11.5, "asymmetry": 0.75, "Vzz_axis": "at 36° to the line to its nearest atom, an H", "isotope": "17O", "quadrupole_coupling_size_MHz": 7.13, "highest_NQR_line_MHz": 1.96}, "O6": {"Vzz_1e21_V_per_m2": 9.09, "asymmetry": 0.54, "Vzz_axis": "towards a neighbouring P", "isotope": "17O", "quadrupole_coupling_size_MHz": 5.63, "highest_NQR_line_MHz": 1.61}, "O7": {"Vzz_1e21_V_per_m2": 12.7, "asymmetry": 0.77, "Vzz_axis": "at 31° to the line to its nearest atom, an H", "isotope": "17O", "quadrupole_coupling_size_MHz": 7.85, "highest_NQR_line_MHz": 2.16}, "O8": {"Vzz_1e21_V_per_m2": 10.9, "asymmetry": 0.94, "Vzz_axis": "at 38° to the line to its nearest atom, an H", "isotope": "17O", "quadrupole_coupling_size_MHz": 6.75, "highest_NQR_line_MHz": 1.8}}}, "structure": {"cell": {"a": 5.201, "b": 7.097, "c": 7.968, "alpha": 100.37, "beta": 97.33, "gamma": 92.69}, "sites": [["Ni", "1a", 0, 0, 0], ["H", "2i", 0.011, 0.6338, 0.7633], ["H", "2i", 0.2265, 0.1325, 0.5741], ["H", "2i", 0.3505, 0.3187, 0.9621], ["H", "2i", 0.3645, 0.9107, 0.2643], ["H", "2i", 0.4023, 0.423, 0.3568], ["P", "2i", 0.0498, 0.3241, 0.752], ["P", "2i", 0.4316, 0.8281, 0.7712], ["O", "2i", 0.0991, 0.4971, 0.2718], ["O", "2i", 0.1034, 0.2326, 0.5667], ["O", "2i", 0.1056, 0.8158, 0.1715], ["O", "2i", 0.1579, 0.8191, 0.8177], ["O", "2i", 0.3116, 0.3952, 0.8681], ["O", "2i", 0.3499, 0.1636, 0.0818], ["O", "2i", 0.442, 0.6483, 0.6263], ["O", "2i", 0.4662, 0.0096, 0.6862]], "relaxed_in": "r²SCAN+U+rVV10 (U = 2.4 eV on Ni)", "starting_structure": "a guess, made by putting other elements into another crystal's structure, and relaxing or resizing it with learned potentials"}, "ground_state": {"method": "r²SCAN+U+rVV10", "program": "our DFT code", "energy_above_hull_meV_per_atom": 0, "magnetic_order": "ferromagnetic", "kind_of_order_is_decided_in_this_method": false}, "notes_on_the_results": {"notes": ["By Löwdin's projections, O2's p orbital along the axis of Vzz holds 1.45 electrons, and the two across it 1.80 each on average; O5's p orbital along the axis of Vzz holds 1.47 electrons, and the two across it 1.80 each on average; O7's p orbital along the axis of Vzz holds 1.46 electrons, and the two across it 1.81 each on average. These counts move charge from anions to cations, so they compare only between sites with like neighbours, and to about 0.03 electron. In our tests such counts followed large changes of a gradient, but not always those of about 10%.", "Where the asymmetry is near 1, Vzz's sign and axis say little.", "The remaining notes are on the crystal's structure and ground state.", "The magnetic order is undecided, since the lowest states are too close to rank with confidence."]}, "run_times": {"this_property": ["Our DFT code, r²SCAN+U+rVV10 single point with electric field gradients (31 atoms, 160 k-points, spin-polarised): 1.7 min on 16 vCPUs (Intel Xeon).", "Our DFT code, r²SCAN+U+rVV10 single point (31 atoms, 160 k-points, spin-polarised): 1.9 min on 16 vCPUs (Intel Xeon).", "Together these used 57 vCPU-minutes."]}}